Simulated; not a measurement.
{"formula": "La3Pt4Ga7", "space_group": "C2/m", "property": "relaxed structure and formation energy", "method": {"name": "r²SCAN", "program": "our DFT code", "known_error": "On alloys and other crystals with few anions or none in our tests, it missed measured formation enthalpies by 0.05 eV per atom and volumes by 1.5% on average. Its competing phases and elements may have used any of our builds. Put on one zero, their energies agreed within 0.13 meV per atom in nine of ten, but about one magnetic run in fifty ended in another state."}, "notes": ["A learned potential took the relaxation's first steps, and DFT finished it. No distortion of lower symmetry was looked for, except any that an order of spins or orbitals brings, so the crystal may be unstable against one.", "The values with spin–orbit coupling rest on a further run, with no atom moved. All the others leave it out. In our tests on six compounds, our DFT code and VASP differed by 0.01 eV per atom on average in the coupling's effect on the formation energy.", "The hull is built from a list of measured and predicted phases of these elements, in the same method. Most of those were relaxed by a learned potential and then loosely by DFT, which in a few left the potential's cell as it was.", "In our tests the cohesive energies of 22 transition metals missed by 0.4 eV per atom on average, and a compound carries its elements' errors in proportion.", "The states at the Fermi level are averaged over about 0.1 eV.", "A label such as La1 counts that element's sites, in the structure's order.", "The formation energy is relative to double hcp La, fcc Pt and α-Ga.", "Our list of phases has no other structure of this formula, so none was compared."], "values": {"formation_energy_eV_per_atom": -0.955, "energy_above_hull_meV_per_atom": 62, "cohesive_energy_eV_per_atom": 4.84, "band_gap_eV": 0.0, "states_at_fermi_level_per_eV_per_atom": 0.5, "unenhanced_sommerfeld_coefficient_mJ_per_K2_per_mol_of_atoms": 1.18, "density_g_per_cm3": 10.15, "volume_Å3_per_atom": 19.7, "magnetic_order": "none", "formation_energy_with_spin_orbit_eV_per_atom": -0.943, "band_gap_with_spin_orbit_eV": 0.0, "states_at_fermi_level_with_spin_orbit_per_eV_per_atom": 0.48, "dimensions_of_bonding": 3, "is_polar": false, "nearest_neighbours_Å": {"Pt–Ga": 2.51, "La–Pt": 2.95, "La–Ga": 3.13}, "neighbours": {"La1": "6 Pt (2 at 2.95 and 4 at 3.29 Å) and 10 Ga (2 at 3.36, 4 at 3.47 and 4 at 3.48 Å)", "La2": "10 Ga at 3.13 to 3.36 Å and 6 Pt at 3.18 to 3.57 Å", "Pt1": "6 Ga (2 at 2.59, 2 at 2.75 and 2 at 2.78 Å) and 4 La (1 at 2.95, 2 at 3.18 and 1 at 3.54 Å)", "Pt2": "5 Ga at 2.51 to 2.67 Å and 4 La (2 at 3.26 and 2 at 3.29 Å)", "Ga1": "2 Pt at 2.78 Å, 6 Ga (2 at 2.97 and 4 at 2.98 Å) and 4 La at 3.36 Å [cuboctahedron]", "Ga2": "3 Pt (2 at 2.57 and 1 at 2.67 Å), 5 Ga (1 at 2.97, 2 at 3.06 and 2 at 3.30 Å) and 4 La (2 at 3.16, 1 at 3.25 and 1 at 3.36 Å)", "Ga3": "4 Pt (3 at 2.59 and 1 at 2.78 Å), 1 Ga at 2.73 Å and 5 La (2 at 3.14, 1 at 3.28 and 2 at 3.47 Å)", "Ga4": "3 Pt (1 at 2.51 and 2 at 2.75 Å), 5 Ga (1 at 2.73, 2 at 2.98 and 2 at 3.06 Å) and 4 La (1 at 3.13, 1 at 3.32 and 2 at 3.48 Å)"}, "lowest_mixture_of_other_formulas": [{"formula": "La2Pt3Ga5", "space_group": "Ibam", "share_of_atoms": 0.714, "formation_energy_eV_per_atom": -1.019, "structure_is_from": "Alexandria"}, {"formula": "LaPtGa2", "space_group": "Cmcm", "share_of_atoms": 0.286, "formation_energy_eV_per_atom": -1.013, "structure_is_by_analogy": true}], "energy_above_that_mixture_meV_per_atom": 62}, "structure": {"cell": {"a": 16.067, "b": 4.407, "c": 9.399, "beta": 124.03}, "sites": [["La", "2a", 0, 0, 0], ["La", "4i", 0.3102, 0, 0.3038], ["Pt", "4i", 0.1231, 0, 0.857], ["Pt", "4i", 0.3444, 0, 0.7135], ["Ga", "2c", 0, 0, 0.5], ["Ga", "4i", 0.1585, 0, 0.4297], ["Ga", "4i", 0.3237, 0, 0.9678], ["Ga", "4i", 0.4993, 0, 0.2865]], "relaxed_in": "r²SCAN", "before_relaxation": {"source": "a calculated one from the Alexandria database", "space_group": "C2/m", "cell": {"a": 16.115, "b": 4.433, "c": 9.454, "beta": 123.86}, "sites": [["La", "2a", 0, 0, 0], ["La", "4i", 0.3104, 0, 0.3043], ["Pt", "4i", 0.1236, 0, 0.8567], ["Pt", "4i", 0.3439, 0, 0.7148], ["Ga", "2c", 0, 0, 0.5], ["Ga", "4i", 0.1581, 0, 0.4306], ["Ga", "4i", 0.3227, 0, 0.9675], ["Ga", "4i", 0.4996, 0, 0.2876]]}}, "notes_on_the_results": {"notes": ["The relaxed crystal is itself among the listed phases, one from Alexandria.", "No lower state came from starting with parallel or opposed spins."]}, "run_times": {"relaxation_and_ground_state": ["The learned potential PET-MAD, first guess at the structure, which DFT may not use (14 atoms): 8 s on 4 vCPUs (AMD EPYC).", "Our DFT code, r²SCAN single point, 4 runs (14 atoms): from 24 s (144 k-points, light settings) to 29 s (40 k-points, spin-polarised) on 4 vCPUs (Intel Xeon), summing to 1.7 min.", "Our DFT code, r²SCAN single point, 10 runs: from 6 s (14 atoms, 160 k-points, light settings) to 73 s (28 atoms, 72 k-points, spin-polarised, light settings) on 16 vCPUs, summing to 3.5 min.", "Our DFT code, r²SCAN relaxation (14 atoms, 135 k-points, 7 steps): 28 s on 16 vCPUs (Intel Xeon).", "Our DFT code, r²SCAN single point with band energies (14 atoms, 189 k-points, bands at 214 k-points): 20 s on 16 vCPUs (AMD EPYC).", "Our DFT code, r²SCAN single point with density of states (14 atoms, 81 k-points, 648-point k-mesh for the density of states): 17 s on 16 vCPUs (AMD EPYC).", "Our DFT code, r²SCAN+SOC single point with density of states (14 atoms, 81 k-points, 648-point k-mesh for the density of states): 41 s on 16 vCPUs (AMD EPYC).", "Together these used 92 vCPU-minutes."]}}